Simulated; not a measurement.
{"formula": "Ba3Au2Bi4", "space_group": "C2/m", "property": "Mössbauer parameters", "of": {"nucleus": "197Au"}, "method": {"name": "r²SCAN+rVV10", "program": "dft", "known_error": "Those of linear gold(I) were 11 to 38% too small, and those of square-planar gold(III) up to 1.9 mm/s off, most of all where the measured one is near zero."}, "notes": ["Spin–orbit coupling is left out, which can move the gradients at and beside Au and Bi. In our tests it moved some heavy elements' by next to nothing, and Bi's in Bi₂Se₃ by over half.", "The line was fitted to shifts from −1.47 to +2.45 mm/s, so one outside that range may be further off."], "structure": {"cell": {"a": 13.089, "b": 5.012, "c": 9.814, "beta": 103.89}, "sites": [["Ba", "2a", 0, 0, 0], ["Ba", "4i", 0.3429, 0, 0.3301], ["Au", "4i", 0.4059, 0, 0.7241], ["Bi", "4i", 0.0759, 0, 0.3921], ["Bi", "4i", 0.2862, 0, 0.9275]], "relaxed_in": "r²SCAN+rVV10", "starting_structure": "a calculated one from the Alexandria database"}, "values": {"sites": {"Au": {"isomer_shift_mm_per_s": null, "quadrupole_splitting_mm_per_s": 2.81, "Vzz_1e21_V_per_m2": 25.2, "asymmetry": 0.58, "Vzz_axis": "at 82° to its shortest bond (to Bi)"}}}, "ground_state": {"method": "r²SCAN+rVV10", "program": "dft", "energy_above_hull_meV_per_atom": 93, "magnetic_order": "none"}, "notes_on_the_results": {"notes": ["The parameters are for atoms at rest. Velocities are for the γ ray of 77.3 keV. The splitting has the sign of eQVzz, for the ground level's tabulated quadrupole moment Q of +547 mb (Stone, IAEA, INDC(NDS)-0833, 2021).", "At Au the isomer shift comes out as +3.18 mm/s.", "By Löwdin's projections in the DFT code, Au's d orbitals hold 9.71 electrons, and dxy + dx²−y² − (dxz + dyz)/2 − dz² is −0.07, with z along the axis of Vzz. These counts move charge from anions to cations, so they compare only between sites with like neighbours, and to about 0.03 electron. A positive imbalance makes Vzz more positive, but uneven p orbitals, which aren't counted, often outweigh it.", "The isomer shift is against a source in Pt, from the density at the nucleus by a straight line that is fitted to the measured shifts of 12 sites. It misses those by nearly a fifth of their range, so the shift isn't given as a value."]}, "run_times": {"this_property": ["r²SCAN+rVV10 single point with electric field gradients (9 atoms, 1,280 k-points): 54 s on 16 vCPUs (Intel Xeon).", "r²SCAN+rVV10 single point with electric field gradients on a coarser k-mesh as a check (9 atoms, 675 k-points): 2.2 min on 4 vCPUs (Intel Xeon).", "r²SCAN+rVV10 single point (9 atoms, 300 k-points): 22 s on 16 vCPUs (AMD EPYC).", "Together these used 29 vCPU-minutes."]}}